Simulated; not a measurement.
{"property": "capture of carriers at a defect's level", "host": "θ-Al₂O₃", "formula": "Al2O3", "space_group": "C2/m", "defect": "a vacancy of O", "symbol": "v_O", "level": "(+2/+1)", "lies_on": "site 1 of O's 3 kinds (3 Al at a mean 1.83 Å in the crystal)", "series": ["Capture at the levels of v_O in θ-Al₂O₃", "Capture at the (+2/+1) level of v_O in θ-Al₂O₃, alone and with a neighbouring defect", "Capture at the (+2/+1) level of defects on a site of O in θ-Al₂O₃", "Capture at the (+2/+1) level of a vacancy on an anion's site, in several hosts"], "method": "Every value is calculated by DFT, and not measured, in our plane-wave PAW DFT code. Each is under its method's name: the screened hybrid HSE06; DD-r²SCAN, which is r²SCAN with a share of 1/ε∞ = 0.332 of unscreened exact exchange; the middle-range hybrid HISS; or plain r²SCAN, whose gap is too narrow. The cell has 190 sites, on r²SCAN's lattice, with one mean-value k-point and smooth cutoffs centred on 510 eV (HSE06 and HISS) and 540 eV (DD-r²SCAN and r²SCAN). Each charge's start came from a search of many sites, shapes and spins in r²SCAN and HSE06, on an earlier build. HSE06 relaxed those starts. To find two states that a downhill path joins, one charge's structure is then given the other charge and relaxed. Each method relaxed both states at those spins, and followed each along the line through the minima, with closed shells kept unpolarised. Lower electronic states were searched for at both minima's structures, and not at the other points. The points take a looser SCF tolerance than the default, which moved a test's energy by under 0.2 meV. Where the carrier leaves its orbital on the defect, the difference of the two curves is extended as a straight line. Levels have Kumagai and Oba's correction (Phys. Rev. B 89, 195205), and count from that method's own band edges. The ions beyond the cell are added, as a second vibration that a point charge displaces, to the relaxation energies, Huang–Rhys factors, light, barriers and cross-sections. Cross-sections follow Alkauskas, Yan and Van de Walle (Phys. Rev. B 90, 075202), on each method's anharmonic curves. All take HSE06's electron–phonon coupling with the bands within 26 meV of the edge, uncorrected for the cell's charge, and a point charge's Sommerfeld factor at HSE06's harmonic mean mass. That analysis is by our own code. There is no spin–orbit coupling, dispersion term, vibrational entropy or narrowing of the gap by vibrations.", "lab_check": {"result": "This kind missed most of the marks that were set before it was compared with measurements. Only its levels passed. The figures are HSE06's, mostly for Si, Ge and GaN, and no gate oxide or silicon nitride was checked.", "levels": "Passed in HSE06 and DD-r²SCAN, and missed in the other two. 55 of 57 were found, and missed by 0.13 eV on average (10% of the gap), and by up to 0.67. DD-r²SCAN's missed by 0.13, HISS's by 0.18 and r²SCAN's by 0.28. Differences within a host missed by 0.14 eV, which is 90% of their mean size, though those over 0.2 eV had the right sign in 93% of pairs. The only three in oxides (Ga₂O₃ and ZnO) were all about 0.4 eV too shallow (34 to 71% of their depth). HSE06's gaps of GaN and AlN are 8% too narrow, and the other hybrids' 5 to 16% too wide. Oxides' gaps may be further off.", "relaxation_energies": "Missed. 20 were too large by 0.17 eV on average (53% of the measured mean), as an offset and not a factor, and the other hybrids' were larger still. In GaN about 0.07 eV of that comes from how the measured ones are defined. Changes within a host were good to 28%, and those over 0.1 eV had the right sign in 96% of pairs. Ten phonon energies were 37% too low, largely as they leave out the ions beyond the cell.", "light": "Missed. All 16 energies were too low, by 0.45 eV on average (17%; DD-r²SCAN's missed by 12% and HISS's by 11%) and by up to 1.3 in ZnO, though changes over 0.2 eV within a host all had the right sign. Ten widths in GaN were within 11% on average, but their order was unreliable.", "cross_sections": "Missed badly. 30 of 44 got a value. The 16 that release under three times their relaxation energy were off by a median factor of 10, and by up to 10⁵. The other 14 were off by a median factor of about 6,000, and by up to 10¹⁰ or more, nearly all too low, as were all 7 at attractive centres.", "barriers": "Missed. The cross-sections' own had a value for only 11, which missed by 0.02 eV on average, or as much as their size. Of the 16 classical barriers on the curves, 8 were under 0.1 eV, and the rest were 0.12 to 2.3 eV. So a high barrier or a small cross-section here doesn't show that the real capture is slow."}, "known_error": "A random sample, of 69 levels of 25 defects, was repeated in HSE06 in a cell about twice as large, at one k-point. In gaps over 2 eV the levels moved by 0.3% of the gap on average, the relaxation energies by 1.5% of their mean and the barriers by 5% of theirs. In narrower gaps those were 1.3%, 7% and 27%, the last mostly in a few cases. Cross-sections typically moved under twofold, but at worst by over 10⁵ (in Ge). By the later, fuller set of those repeats, about one in nine distances between the minima, and one in seven Huang–Rhys factors, moved by 10% or more. Searching 26 crossings in all coordinates changed their barriers by about 20% of their mean, and lowered 5 by over 0.1 eV. In a small cell, VASP's HSE06 repeated 172 sums of the two relaxation energies to 0.3% of their mean in the wider gaps, and to 0.5% in the narrower. In one more it ended in another electronic state, and was 55% higher. A barrier that rests on an extended curve is rough. Searching 61 defects again, with three times the random moves, found a lower state at 7 of their 183 stable charges (4%).", "definitions": "Q is the mass-weighted distance along the straight line from the higher charge's minimum (x = 0) to the lower's (x = 1). A charge's relaxation energy is its energy at the other's structure above its own minimum. Its phonon energy is from the cell's curvature along Q about that minimum, and its Huang–Rhys factor counts the phonons in its relaxation. A barrier on the curves is the least classical energy at which the two states meet, with the carrier at its band's edge. Tunnelling or a crossing off the line can make a real activation energy far lower, and a repulsive centre's field adds to it. Marcus's is (released − λ)²/4λ, for the mean relaxation energy λ, where the two are within twofold. A capture is inverted if it releases more than the final charge's relaxation energy. Light's energies are vertical ones, between the level and that band's edge. They're given where they lie in the gap and both charges keep the carrier on the defect, and don't show that it glows. A width is at half height, for a Gaussian. It takes one vibration along the line for all those in the cell, and so is narrower than they would give wherever soft and stiff ones both take part. A cross-section is for direct capture by many phonons alone, into one final structure, and is the coefficient over √(3kT/m), with the density-of-states mass. It leaves out capture through excited or hydrogen-like states, other vibrations, Auger capture and light, so a real one can be far larger. The carrier is taken to be in its band, though many oxides trap holes by themselves. A host's atom between the sites, with an empty site beside it, has sometimes just swung aside by about 1 Å, with its bonds whole. A small v is a vacancy.", "notes_with_values_in_HSE06_unless_they_name_another_method": ["Some of these results are doubtful; see the notes after them."], "band_gap_eV": {"HSE06": 6.58, "DD-r²SCAN": 8.65, "HISS": 7.84, "r²SCAN": 5.57}, "level_above_valence_band_eV": {"HSE06": 3.64, "DD-r²SCAN": 4.75, "HISS": 4.36, "r²SCAN": 2.64}, "distance_between_the_minima_u½Å": {"HSE06": 6.48, "DD-r²SCAN": 6.3, "HISS": 6.36, "r²SCAN": 6.47}, "longest_move_of_an_atom_Å": {"HSE06": 1.14, "DD-r²SCAN": 1.11, "HISS": 1.12, "r²SCAN": 1.14}, "part_of_each_relaxation_energy_from_ions_beyond_the_cell_eV": 0.37, "states": [{"charge": 2, "net_spin_μB": 0, "structure_in_HSE06": "One Al lies between the sites, with 6 O at 1.75 to 2.21 Å. A 4-fold site of Al is empty, 1.20 Å from the Al. A 3-fold site of O is empty, 2.95 Å from the Al. The two empty sites are 1.75 Å apart.", "relaxation_energy_eV": {"HSE06": 2.52, "DD-r²SCAN": 2.57, "HISS": 2.61, "r²SCAN": 2.38}, "phonon_energy_meV": {"HSE06": 37, "DD-r²SCAN": 37, "HISS": 37, "r²SCAN": 37}, "Huang_Rhys_factor": {"HSE06": 61.0, "DD-r²SCAN": 63.0, "HISS": 64.0, "r²SCAN": 58.0}}, {"charge": 1, "net_spin_μB": 1, "structure_in_HSE06": "A 3-fold site of O is empty.", "relaxation_energy_eV": {"HSE06": 2.2, "DD-r²SCAN": 2.35, "HISS": 2.37, "r²SCAN": 2.24}, "phonon_energy_meV": {"HSE06": 39, "DD-r²SCAN": 40, "HISS": 40, "r²SCAN": 39}, "Huang_Rhys_factor": {"HSE06": 51.0, "DD-r²SCAN": 54.0, "HISS": 54.0, "r²SCAN": 52.0}}], "electron_capture": {"reaction": "v_O(+2) + e⁻ → v_O(+1)", "centre": "attractive", "energy_released_eV": {"HSE06": 2.93, "DD-r²SCAN": 3.9, "HISS": 3.48, "r²SCAN": 2.93}, "barrier_rests_on_an_extended_curve_in": "HSE06 and r²SCAN", "Marcus's_barrier_eV": {"HSE06": 0.04, "DD-r²SCAN": 0.21, "HISS": 0.1, "r²SCAN": 0.04}, "emitted_light_eV": {"HSE06": 0.74, "DD-r²SCAN": 1.55, "HISS": 1.11, "r²SCAN": 0.69}, "its_width_at_0_K_eV": {"HSE06": 0.49, "DD-r²SCAN": 0.5, "HISS": 0.5, "r²SCAN": 0.49}, "absorbed_light_that_frees_the_carrier_eV": {"HSE06": 5.46, "DD-r²SCAN": 6.47, "HISS": 6.09, "r²SCAN": 5.31}, "doubts_on_the_cross_section": "With the coupling at v_O(+2) instead, HSE06 gives 2e-15 cm². A value over 1.1e-13 cm² passes what s-wave scattering allows at 300 K, so it only shows that the capture is very fast.", "direct_multiphonon_cross_section_at_300_K_cm²": {"HSE06": 1.8e-13, "DD-r²SCAN": 6e-18, "HISS": 2.9e-15, "r²SCAN": 2.9e-13}, "its_range_among_the_hybrids_in_decades": 4.5, "in_HSE06": {"coupling_eV_per_u½Å": 0.1, "coupling_taken_at": "v_O(+1)", "Sommerfeld_factor_at_300_K": 24.0, "coefficient_at_300_K_cm³_per_s": 3.3e-06, "cross_section_cm²": {"150 K": 3e-13, "450 K": 1.6e-13}, "its_activation_energy_near_300_K_eV": -0.01}}, "hole_capture": {"reaction": "v_O(+1) + h⁺ → v_O(+2)", "centre": "repulsive", "energy_released_eV": {"HSE06": 3.64, "DD-r²SCAN": 4.75, "HISS": 4.36, "r²SCAN": 2.64}, "barrier_on_the_curves_eV": {"r²SCAN": 0.02}, "Marcus's_barrier_eV": {"HSE06": 0.17, "DD-r²SCAN": 0.53, "HISS": 0.35, "r²SCAN": 0.01}, "emitted_light_eV": {"HSE06": 1.12, "DD-r²SCAN": 2.18, "HISS": 1.74, "r²SCAN": 0.26}, "its_width_at_0_K_eV": {"HSE06": 0.62, "DD-r²SCAN": 0.64, "HISS": 0.65}, "absorbed_light_that_frees_the_carrier_eV": {"HSE06": 5.84, "DD-r²SCAN": 7.1, "HISS": 6.73, "r²SCAN": 4.88}, "doubts_on_the_cross_section": "A point charge overstates the repulsion of so heavy or weakly screened a carrier.", "direct_multiphonon_cross_section_at_300_K_cm²": {"HSE06": "under 1e-24", "DD-r²SCAN": "under 1e-24", "HISS": "under 1e-24", "r²SCAN": 1.2e-22}, "in_HSE06": {"coupling_eV_per_u½Å": 0.0014, "coupling_taken_at": "v_O(+2)", "Sommerfeld_factor_at_300_K": 4.2e-07}}, "agreement_between_methods": {"the_level_lies": {"in the gap's upper half": "HSE06, DD-r²SCAN and HISS", "in the gap's lower half": "r²SCAN"}, "the_lower_barrier_on_the_curves_is": {"neither, within 0.05 eV or both too high": "HSE06", "the hole's": "DD-r²SCAN and r²SCAN", "the electron's": "HISS"}, "the_electron's_capture_is": {"inverted": "HSE06, DD-r²SCAN, HISS and r²SCAN"}, "the_hole's_capture_is": {"inverted": "HSE06, DD-r²SCAN, HISS and r²SCAN"}, "range_of_λ_among_the_hybrids_as_percent_of_its_mean": 5}, "atoms_in_HSE06": {"orbital_that_takes_the_carrier": "By Löwdin's projections at x = 0.5 and one k-point, which can make like atoms differ, it has 21% on Al1 (mostly p), 19% on Al2 (mostly p) and 19% on Al3 (mostly p), and 3% on the half of the atoms that is furthest from the defect.", "bonds_and_near_distances_that_change_most_Å_from_+2_to_+1": ["Al1–Al3 4.513 → 3.433", "Al2–Al1 4.502 → 3.429", "O4–Al1 2.171 → 3.230", "O5–Al1 2.192 → 3.236", "O6–Al1 2.214 → 3.249", "Al7–O6 2.109 → 1.949", "Al2–Al3 3.302 → 3.184", "O4–Al5 1.984 → 1.871", "O5–Al6 1.982 → 1.871"], "shortest_distances_between_a_vacancy's_neighbours_Å": ["Al–Al 3.30 → 3.18 (2.91 in the perfect crystal)", "Al–Al 4.50 → 3.43 (3.20 in the perfect crystal)", "Al–Al 4.51 → 3.43 (3.20 in the perfect crystal)"], "columns": "atom | place at x = 0, in Å from the defect's middle | move to x = 1, in Å | moments at x = 0 and 1, in μB | Bader charges likewise", "nearest_atoms": ["Al1 | -0.43 -0.01 -1.31 | 0.46 0.00 1.05 | 0.00 0.35 | 2.58 1.93", "O1 | -0.95 1.42 -0.45 | 0.04 0.03 -0.01 | 0.00 0.04 | -1.72 -1.73", "O2 | -0.95 -1.43 -0.44 | 0.03 -0.03 -0.02 | 0.00 0.04 | -1.72 -1.73", "O3 | 1.31 0.00 -1.56 | 0.00 0.00 0.08 | 0.00 0.02 | -1.73 -1.73", "Al2 | 0.04 -1.65 2.85 | 0.02 0.06 -0.08 | 0.00 0.12 | 2.58 2.53", "Al3 | 0.04 1.65 2.86 | 0.02 -0.06 -0.09 | 0.00 0.12 | 2.58 2.53", "O4 | -0.43 -1.32 -3.04 | 0.05 -0.12 -0.09 | 0.00 0.00 | -1.73 -1.72", "O5 | -0.44 1.34 -3.05 | 0.05 0.12 -0.08 | 0.00 0.00 | -1.73 -1.72", "O6 | -2.50 0.00 -2.10 | -0.11 0.00 -0.07 | 0.00 0.00 | -1.74 -1.73", "Al4 | -1.50 0.01 -3.60 | 0.17 0.00 0.17 | 0.00 0.00 | 2.56 2.57", "Al5 | 1.54 -1.45 -2.86 | -0.08 -0.01 0.03 | 0.00 0.00 | 2.59 2.59", "Al6 | 1.53 1.44 -2.86 | -0.07 0.01 0.03 | 0.00 0.00 | 2.59 2.59", "Al7 | -4.50 0.01 -2.77 | 0.04 0.00 -0.03 | 0.00 0.00 | 2.59 2.59"]}, "curves_in_HSE06": {"columns": "x | Q in u½Å | the cell's energy in eV above its own minimum, of v_O(+2) | of v_O(+1). Brackets mark a point that the curve leaves out, as one charge's electrons are changing their state there or before it, and a dash one that wasn't obtained.", "points": ["-0.47 | -3.06 | 2.645 | (5.100)", "-0.37 | -2.39 | 1.440 | (3.806)", "-0.26 | -1.69 | 0.638 | (2.882)", "-0.16 | -1.03 | 0.210 | (2.314)", "0.00 | 0.00 | 0.000 | 1.832", "0.10 | 0.65 | 0.059 | 1.678", "0.20 | 1.30 | 0.206 | 1.571", "0.30 | 1.94 | 0.396 | 1.458", "0.40 | 2.59 | 0.598 | 1.304", "0.50 | 3.24 | 0.794 | 1.089", "0.60 | 3.89 | 0.983 | 0.822", "0.70 | 4.53 | 1.183 | 0.533", "0.80 | 5.18 | 1.422 | 0.266", "0.90 | 5.83 | 1.735 | 0.073", "1.00 | 6.48 | 2.156 | 0.000", "1.26 | 8.19 | 3.921 | 0.610", "1.40 | 9.04 | 5.158 | 1.396", "1.54 | 9.97 | 6.692 | 2.582"]}, "host_crystal": {"primitive_cell_Å": ["0.0000 2.9100 0.0000", "-1.3533 0.0000 5.4554", "5.9045 -1.4550 -0.0128"], "supercell_matrix": [[4, -1, 0], [1, -1, -2], [3, 2, 1]], "nearest_image_Å": 12.9, "means_over_directions_in_r²SCAN": {"optical_permittivity": 3.01, "static_permittivity": 8.41, "mean_longitudinal_optical_phonon_meV": 105}, "masses_of_one_band_and_valley_in_HSE06": {"electron": {"density_of_states": 0.38, "harmonic_mean": 0.38}, "hole": {"density_of_states": 6.6, "harmonic_mean": 4.1}}}, "notes_on_the_results": {"notes_with_values_in_HSE06_unless_they_name_another_method": ["v_O(+1) is never the lowest charge (a negative U), by at least 0.32 eV: +2 and 0 are equal at 3.32 eV from the valence band's edge, though their lowest states and its own aren't all on one kind of site.", "When the lowest v_O(+2) was given an electron, it relaxed to a state 0.66 eV above the lowest v_O(+1).", "In HSE06, DD-r²SCAN, HISS and r²SCAN an atom moves by over 0.6 Å, so one straight vibration describes the change only roughly."]}, "run_times": ["HSE06 relaxation and search for lower electronic states in our DFT code, 4 runs (189 atoms): 17 to 26 s each on one H100.", "HSE06 in our DFT code: both charges' relaxations, the points of both curves, and the searches for lower electronic states (189 atoms): 174 s on one H100.", "HSE06 relaxation of the perfect supercell, and band edges in the primitive cell, in our DFT code (190 atoms): 13 s on one H100.", "HSE06 electron–phonon couplings with the band edges in our DFT code (189 atoms): 109 s on one H100.", "DD-r²SCAN in our DFT code: both charges' relaxations, the points of both curves, and the searches for lower electronic states (189 atoms): 247 s on one H100.", "DD-r²SCAN relaxation of the perfect supercell, and band edges in the primitive cell, in our DFT code (190 atoms): 14 s on one H100.", "HISS in our DFT code: both charges' relaxations, the points of both curves, and the searches for lower electronic states (189 atoms): 219 s on one H100.", "HISS relaxation of the perfect supercell, and band edges in the primitive cell, in our DFT code (190 atoms): 23 s on one H100.", "r²SCAN in our DFT code: both charges' relaxations, the points of both curves, and the searches for lower electronic states (189 atoms): 914 s on 32 vCPUs (AMD EPYC 9755).", "r²SCAN relaxation of the perfect supercell, and band edges in the primitive cell, in our DFT code (190 atoms): 19 s on 32 vCPUs (AMD EPYC)."]}